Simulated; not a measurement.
{"formula": "FeNiGaAl", "space_group": "F-43m", "property": "magnetocrystalline anisotropy and orbital moments", "method": {"name": "r²SCAN with spin–orbit coupling, in the projected form, by second variation, summed by tetrahedra", "program": "dft", "known_error": "On 20 ferromagnetic metals in our tests, given their measured structures and orders, it had the measured easy direction for 16 and the anisotropy constant within a factor of two for 10, but another order can reverse its sign. r²SCAN has no unique form for spins that can tilt. On 60 random magnets with small cells, in the DFT code but with smearing, older PAW data and coarser k-meshes, the spin–orbit part in its multicollinear form, which we trust less, differed from the projected form's by a median of 21%, and had the other sign for 6. In the projected form, second variation came within 10% of self-consistent runs for 56 of the 58 of those that had both."}, "notes": ["The anisotropy is for 0 K, and includes the dipolar energy. We haven't tested the orbital moments against measurements.", "The remaining notes are on the crystal's structure and ground state.", "r²SCAN puts the magnetic metals Cr, Fe and Co too low in energy beside many of their compounds, so one that has been made can seem unstable, most of all where that element is among its competing phases.", "r²SCAN can give a metal moments that are too large, or that the real one lacks, and can choose the wrong order."], "caution": "The crystal's structure or ground state is in some doubt; see the notes after the results.", "structure": {"cell": {"a": 5.771}, "sites": [["Fe", "4a", 0, 0, 0], ["Ni", "4b", 0.5, 0.5, 0.5], ["Ga", "4c", 0.25, 0.25, 0.25], ["Al", "4d", 0.75, 0.75, 0.75]], "relaxed_in": "r²SCAN", "starting_structure": "a calculated one from the Alexandria database"}, "values": {"anisotropy_constant_MJ_per_m3": 0.87, "anisotropy_energy_meV_per_magnetic_atom": 0.26, "easy_axis": "c", "direction_is_clear_of_the_k_point_error": true, "orbital_moments_μB": {"spins along c": {"Fe": 0.034, "Ni": 0.001}, "spins along a": {"Fe": 0.037, "Ni": 0.005}}}, "ground_state": {"method": "r²SCAN", "program": "dft", "energy_above_hull_meV_per_atom": 92, "magnetic_order": "antiferromagnetic"}, "notes_on_the_results": {"notes": ["In the calculated order, spins are opposed in 2/3 of the Fe–Fe pairs at 4.08 Å and in none at 5.77 Å. The real crystal's pattern can be another.", "Spin–orbit coupling is added to the collinear state by second variation. In r²SCAN the spin moments within atomic spheres are Fe ±1.86, Ni ±0.04 μB.", "The easy axis is c. Spins at right angles to it, along a, cost 0.261 meV per magnetic atom more, so K = 0.87 MJ/m³, to within about 0.01 from the k-points and how they are summed. The order has less symmetry than the crystal, and this is for the domain whose spins are reversed by the shortest step along [011] and kept by that along [110].", "In meV per magnetic atom, the energy along a less that along c is made of +0.264 from spin–orbit coupling in second variation with smearing, +0.005 from removing the smearing and −0.007 from the dipolar fields between the atoms (without a sample's shape). Half the change in each element's spin–orbit energy is Fe +0.155, Ni +0.088, Ga +0.017, Al +0.002. That splits what two elements cause together equally between them, and would add up to the first part if second order were exact.", "Orbital moments are means over a site's atoms, projected on orthogonalised (Löwdin) atomic orbitals, in second variation, and positive where parallel to the atom's spin.", "The dipolar part is summed over the spin density of the run without spin–orbit coupling. It leaves out each atom's field on itself, taking an atom to be all the points that lie nearest to it. With touching spheres as the atoms, it would be −0.008 meV per magnetic atom, in place of −0.007.", "In its projected form, r²SCAN sees the spin density only along the direction that is being tested, so a tilt of the spins away from that direction has no exchange field.", "The finest k-mesh has 4,536 points. The directions' energies are summed on it by tetrahedra, which have no smearing but converge more slowly with the k-mesh. The density, the spin and orbital moments and the elements' shares have a Gaussian smearing of 0.1 eV. The PAW data and the cutoff, of 561 eV, are the defaults of the DFT code.", "The remaining notes are on the crystal's structure and ground state.", "In its magnetic order, a distortion strains the crystal by up to 0.2%, which is averaged out in the structure that is given."]}, "run_times": {"this_property": ["r²SCAN single point (8 atoms, 567 k-points, spin-polarised): 10 s on 4 vCPUs (Intel Xeon).", "NumPy and SciPy, dipolar sum over the spin density: 2 s on 4 vCPUs (Intel Xeon).", "r²SCAN single point with force-theorem magnetic anisotropy, continued from the converged state (8 atoms, 567 k-points, 4,536-point k-mesh for the non-self-consistent bands, spin-polarised): 3.0 min on 4 vCPUs (Intel Xeon).", "Together these used 13 vCPU-minutes."]}}